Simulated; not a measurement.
{"formula": "NiIrSb", "space_group": "P4/nmm", "property": "optical response and colour of a metal", "method": {"name": "r²SCAN", "program": "dft", "known_error": "In our tests on 21 metals, its reflectance near 633 nm missed the measured one by 4 percentage points in the median, but by 19 to 28 in copper, TiN and AuAl₂, and in an earlier test by 38 in VN."}, "notes": ["The spectrum is that of independent particles, without local fields or spin–orbit coupling. The free electrons' damping isn't calculated, but taken as 0.1 eV. The transitions between bands are smeared by 0.1 eV, and their lifetimes, which would smooth peaks and dips, are left out.", "A reflectance is a flat surface's at normal incidence, and the colour is that of its mirror reflection in daylight. They and ε are means over polarisations. The film is free-standing and has that mean ε, and the sunlight is AM1.5G. The sphere is far smaller than the wavelength, and a value for a range is a mean over photon energy.", "The lowest plasmon is taken as the first energy at which ε₁ rises through zero with an ε₂ under 2, or under 5 if that zero is sharp. The strongest peak of energy loss can lie far higher. Over 8 eV ε₁ often grazes zero, so the plasmon can be many eV wide, and another zero could have counted. Its energy hasn't been tested against measurement."], "values": {"unscreened_plasma_energy_of_free_electrons_eV": 3.18, "least_unscreened_plasma_energy_over_polarisations_eV": 2.79, "polarisation_of_plasmon_and_onset": "across c", "lowest_plasmon_eV": 21.68, "interband_onset_eV": null, "reflectance_percent": {"450 nm": 47, "550 nm": 50, "633 nm": 54, "650 nm": 54}, "permittivity_at_633_nm": {"ε1": 3.8, "ε2": 22}, "interband_ε2": {"0.5 eV": 21, "0.75 eV": 34, "1 eV": 44, "1.25 eV": 32, "1.5 eV": 25, "2 eV": 21, "3 eV": 14, "5 eV": 8.6}, "colour_CIELAB": {"L*": 77, "a*": 1, "b*": 4, "C*": 4}, "sunlight_absorbed_by_an_opaque_piece_percent": 46, "daylight_through_a_10_nm_film_percent": 24, "width_of_hyperbolic_range_eV": 0.0, "absorption_of_a_small_sphere_in_water_um2_per_um3": {"400 to 700 nm": 15, "700 to 1350 nm": 4.4}, "mean_interband_ε2_from_800_to_2500_nm": 33}, "structure": {"origin_choice": 2, "cell": {"a": 3.801, "c": 6.417}, "sites": [["Ni", "2a", 0.75, 0.25, 0], ["Ir", "2c", 0.25, 0.25, 0.3446], ["Sb", "2c", 0.25, 0.25, 0.7426]], "relaxed_in": "r²SCAN", "starting_structure": "a guess, made by putting other elements into a known structure and scaling its cell"}, "ground_state": {"method": "r²SCAN", "program": "dft", "energy_above_hull_meV_per_atom": 258, "magnetic_order": "none"}, "notes_on_the_results": {"notes": ["The free electrons' plasma energy is 3.18 eV (3.4 across c and 2.8 along c). The plasmon is given for light polarised across c, where the crystal conducts best. That polarisation's ε₁ first rises through zero at 0.52 eV, but with an ε₂ of 36 that is too damped to count as a plasmon. The lowest zero that is sharp, or has little loss, is the plasmon at 21.68 eV.", "Up to 8 eV, the mean ε₂ of the transitions between bands has local peaks of 46 at 1.0 eV, 14 at 4.0 eV and 11 at 5.5 eV. For light polarised across c, the ε₂ of the transitions between bands is already over 1 at 0.3 eV, the lowest energy that is looked at, so no onset is given. A clear window, in which it stays under 1 just above the plasmon, is looked for only where the plasmon lies under 5 eV.", "At 633 nm, by axis, ε is 7.5 + 25i across c and −3.7 + 15i along c.", "Between 0.5 and 5 eV, a small sphere of it in water absorbs with its most prominent peak at 4.64 eV, where its cross-section for each volume is 46 μm² per μm³ and ε is −0.18 + 8.6i for the polarisation that absorbs most. The sphere's plasmon needs ε₁ near −3.5 and a small ε₂.", "From 1.14 eV to 2.31 eV, ε₁ is negative for one polarisation and positive for another, and that is the widest of several such stretches. But to count as hyperbolic it has to be larger in size than ε₂ in both, and no such range is 0.05 eV wide. Within that stretch it comes nearest at 1.72 eV, where ε is 9.0 + 24i across c and −7.4 + 21i along c."]}, "run_times": {"this_property": ["r²SCAN single point with independent-particle optics (6 atoms, 640 k-points, 320-point k-mesh for the optics, 100 bands, k·p interpolation between the k-points): 77 s on 4 vCPUs (AMD EPYC)."]}}